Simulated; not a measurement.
{"formula": "La2TaS6", "space_group": "P2_1/c", "property": "electric field gradients and quadrupole couplings", "method": {"name": "r²SCAN", "program": "dft", "known_error": "In our tests on 74 crystals, 83 quadrupole couplings of various elements lay typically 10% from the measured ones, and within 25% four times in five, though small ones can be far off."}, "notes": ["The gradients are for atoms at rest. Vzz is the tensor's principal value of largest size. A coupling is the size of eQVzz/h, for the isotope's tabulated quadrupole moment Q (Stone, IAEA, INDC(NDS)-0833, 2021). A site's number counts its element's sites in the structure's order.", "Spin–orbit coupling is left out, which can move the gradients at and beside Ta. In our tests it moved some heavy elements' by next to nothing, and Bi's in Bi₂Se₃ by over half."], "caution": "Some of these results are doubtful; see the notes after them.", "structure": {"cell": {"a": 6.122, "b": 7.596, "c": 10.731, "beta": 122.4}, "sites": [["La", "4e", 0.2918, 0.1097, 0.7417], ["Ta", "2a", 0, 0, 0], ["S", "4e", 0.1667, 0.0253, 0.2611], ["S", "4e", 0.2044, 0.7096, 0.0488], ["S", "4e", 0.3816, 0.1611, 0.0468]], "relaxed_in": "r²SCAN", "starting_structure": "a calculated one from the Alexandria database"}, "values": {"sites": {"La": {"Vzz_1e21_V_per_m2": 6.16, "asymmetry": 0.69, "Vzz_axis": "at 67° to its shortest bond (to S)", "isotope": "139La", "quadrupole_coupling_size_MHz": 30.7, "highest_NQR_line_MHz": 6.24}, "Ta": {"Vzz_1e21_V_per_m2": 13.9, "asymmetry": 0.43, "isotope": "181Ta", "quadrupole_coupling_size_MHz": 1064, "highest_NQR_line_MHz": 224}, "S1": {"Vzz_1e21_V_per_m2": 2.53, "asymmetry": 0.54, "isotope": "33S", "quadrupole_coupling_size_MHz": 4.25, "highest_NQR_line_MHz": 2.22}, "S2": {"Vzz_1e21_V_per_m2": 3.1, "asymmetry": 0.38, "isotope": "33S", "quadrupole_coupling_size_MHz": 5.2, "highest_NQR_line_MHz": 2.66}, "S3": {"Vzz_1e21_V_per_m2": 3.88, "asymmetry": 0.21, "isotope": "33S", "quadrupole_coupling_size_MHz": 6.52, "highest_NQR_line_MHz": 3.28}}}, "ground_state": {"method": "r²SCAN", "program": "dft", "energy_above_hull_meV_per_atom": 78, "magnetic_order": "none"}, "notes_on_the_results": {"notes": ["At Ta, S1, S2 and S3, a coarser mesh of k-points may change the gradient by up to a quarter, or by 0.04 × 10²¹ V/m² where it is small."]}, "run_times": {"this_property": ["r²SCAN single point with electric field gradients, 2 runs (18 atoms): 15 s (224 k-points) and 27 s (462 k-points) on 16 vCPUs (AMD EPYC)."]}}